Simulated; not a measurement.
{"formula": "Ba2InBiSb", "space_group": "P2_1/m", "property": "Bader charges", "method": {"name": "r²SCAN+rVV10, with Bader's analysis of the density", "program": "our DFT code", "known_error": "In our tests on over 100 crystals, our DFT code's and VASP's mean charges of an element differed by 0.01 e in the median, and by about 0.3 e at most, in perchlorates, where our DFT code's match a calculation with all the electrons."}, "notes": ["Sites are numbered by element in the order of the structure's list, and are given only where an element's atoms differ by 0.05 e or more.", "A Bader charge is not an oxidation state: in a salt it's usually smaller, and in an alloy it also counts how the atoms share the space.", "Our own script averages the atoms' charges, and gives any maximum of the density on a bond between two like atoms of a non-metal or metalloid to those atoms.", "Electrons between the atoms, as in an electride, count as an atom's unless the density has a maximum there.", "The values leave out spin–orbit coupling."], "values": {"mean_charges_e": {"Ba": 1.28, "In": 0.0, "Bi": -1.04, "Sb": -1.54}, "charges_of_unlike_sites_e": {"Ba1": 1.32, "Ba2": 1.25}, "mean_basin_volumes_Å3": {"Ba": 31.4, "In": 28.9, "Bi": 49.8, "Sb": 54.5}}, "structure": {"cell": {"a": 8.372, "b": 5.538, "c": 8.452, "beta": 91.54}, "sites": [["Ba", "2e", 0.0104, 0.25, 0.2546], ["Ba", "2e", 0.518, 0.25, 0.3116], ["In", "2e", 0.3308, 0.25, 0.9373], ["Bi", "2e", 0.7174, 0.25, 0.9154], ["Sb", "2e", 0.227, 0.25, 0.6116]], "relaxed_in": "r²SCAN+rVV10", "starting_structure": "a calculated one from the Alexandria database"}, "ground_state": {"method": "r²SCAN+rVV10", "program": "our DFT code", "energy_above_hull_meV_per_atom": 55, "magnetic_order": "none"}, "run_times": {"this_property": ["Our DFT code, r²SCAN+rVV10 single point with Bader charges (10 atoms, 216 k-points): 16 s on 16 vCPUs (AMD EPYC)."]}}